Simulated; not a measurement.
{"formula": "MnSe2", "space_group": "Pa-3", "property": "an insulator's band gap by Slater's half-occupation idea, a semilocal stand-in for GW", "method": {"name": "the DFT-1/2 method, starting from the crystal as relaxed in r²SCAN", "program": "VASP 6.6.1; Quantum ESPRESSO 7.5 for the free atoms' tabulated potentials", "run_in": "PBEsol-1/2", "in_general": "Ferreira, Marques and Teles's method (2008) adds to PBEsol the change in an atom's potential on losing half an electron, cut off to give the widest gap. It is self-consistent, without spin–orbit coupling. Against Tran and Blaha's measured gaps (2017), ours average 0.3 eV too wide for 32 semiconductors (at worst 1.0), and too narrow for five wide-gap oxides (0.5), seven wide-gap halides (1.0), and copper(I) oxide and halides (0.9). Quantum ESPRESSO's atomic code gives that change in the potential, and VASP the levels. Our own scripts trim the change, add it to the PAW data, choose the shells and radii, and find the band edges.", "caveats": ["The method is poor for magnets. In our tests the gaps of Fe₂O₃, MnO and NiO lay 0.6, 1.6 and 3.3 eV under the measured ones, Cr₂O₃'s wasn't widened, and CoO's and EuO's stayed closed. Both spins have the same correction here, but Doumont, Tran and Blaha (2019) did little better on the first five with one that depends on the spin. It can also err the other way: ferromagnetic GdN got a least direct gap of 1.9 eV, for a measured optical gap of 0.9 (Trodahl et al., 2007).", "Its base functional and its rule for d shells were kept here partly because the alternatives overshot measured gaps further, and this crystal may have been among those compared."]}, "notes": ["The method is poor for magnets. In our tests the gaps of Fe₂O₃, MnO and NiO lay 0.6, 1.6 and 3.3 eV under the measured ones, Cr₂O₃'s wasn't widened, and CoO's and EuO's stayed closed. Both spins have the same correction here, but Doumont, Tran and Blaha (2019) did little better on the first five with one that depends on the spin. It can also err the other way: ferromagnetic GdN got a least direct gap of 1.9 eV, for a measured optical gap of 0.9 (Trodahl et al., 2007)."], "caution": "Some of these results are doubtful; see the notes after them.", "values": {"band_gap_in_PBEsol-1/2_in_eV": 0.51, "excess_of_the_least_direct_gap_over_the_band_gap_in_PBEsol-1/2_in_eV": 0.22}, "structure": {"cell": {"a": 6.407}, "sites": [["Mn", "4a", 0, 0, 0], ["Se", "8c", 0.3924, 0.3924, 0.3924]], "relaxed_in": "r²SCAN", "starting_structure": "a measured one from the Crystallography Open Database"}, "notes_on_the_results": {"notes": ["Band gap in PBEsol-1/2, by VASP, on the structure and in the magnetic order that r²SCAN gave: 0.51 eV, indirect. The least direct gap is 0.73 eV. That is in the zone of the magnetic cell, which is twice as large as the crystal's primitive cell and folds its bands.", "In plain PBEsol, the valence top's projection on the atoms' orbitals is 56% Mn d and 43% Se p. Half an electron was taken from Mn 3d. A quarter of an electron was taken from Se 4p, since its atoms are bonded to corrected atoms and share the hole with them.", "The radii were scanned on a coarser k-mesh, where plain PBEsol gives a gap of 0.18 eV. With Mn 3d's potential cut off at 0.66, 0.77 and 0.90 Å, the gap is 0.53, 0.55 and 0.51 eV, against 0.35 without it, so 0.75 Å was taken, at the peak of a curve through those. With Se 4p's potential cut off at 1.54, 1.80 and 2.11 Å, the gap is 0.52, 0.55 and 0.50 eV, against 0.29 without it, so 1.77 Å was taken, at the peak of a curve through those.", "With the correction, the projection is 51% Se p and 48% Mn d at the valence top, and 62% Mn d and 32% Se p at the conduction bottom. Both edges have much Se p in them. The correction lowers all of a shell's orbitals alike, so the method is unreliable for such a gap.", "Band gap in r²SCAN itself, by our DFT code in the ground state: 0.77 eV, indirect.", "Moments within atomic spheres in PBEsol-1/2: Mn 4.25 μB (r²SCAN has 4.34)."], "on_the_method": {"caveats": ["With the correction, the projection is 51% Se p and 48% Mn d at the valence top, and 62% Mn d and 32% Se p at the conduction bottom. Both edges have much Se p in them. The correction lowers all of a shell's orbitals alike, so the method is unreliable for such a gap."]}}, "run_times": {"this_calculation": ["VASP, PBEsol-1/2 ground state and band-edge search, with the coarser runs that choose the correction (24 atoms, 48 k-points, spin-polarised): 87 min on 16 vCPUs (AMD EPYC)."]}}